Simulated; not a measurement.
{"material": "amorphous SiO₂/largely crystalline HfO₂ with an oxide layer of 75% Y and 25% Sc", "family": "dipole layers between amorphous silica and largely crystalline hafnia", "design": {"dopant": "Y", "codopant": "Sc", "share": 25}, "added_cations_1e14_per_cm2": {"Sc": 1.81, "Y": 5.44}, "method": "Learned potentials made this structure. NEP89 quenched the two films, and PET-MAD relaxed them, and then, with every mass set to 25 u, melted the middle of the stack at 5000 K, held it at 3200 K for 4.5 ps, cooled it to 1400 K in 9 ps and then to 100 K, and relaxed it. r²SCAN at 500 eV (PAW, Γ point, dipole correction) then relaxed it for up to 12 steps, towards 0.12 eV/Å. Atoms tagged 0 stayed where the potentials put them, and those tagged 2 moved as one body. The undoped stacks' and crystalline oxides' values were calculated beforehand in the DFT code, with the same PAW files. A threshold shift is the vacuum step of a blank, which is the same stack with a layer of HfO₂, less this stack's.", "check_against_measurements": "This method missed its check: for six elements, differences between mean shifts were 0.32 V off, where 0.25 was allowed and predicting no change gives 0.44. That supports a large change's direction, and not its size. The other quantities are unchecked. Measured with Sc alone, in other stacks: −0.05 V for a whole film of its oxide, with fixed charge taken out (Adachi et al., ECS Transactions 11(4), 157, 2007). Measured with Y alone, in other stacks: −0.14 V for 0.1 nm of its oxide, and −0.22 V for 0.7 nm (Zheng et al., IEEE Transactions on Electron Devices, 2022).", "limits": "There is no silicon channel, gate metal or fixed charge, and the layer was put at the interface by hand. The potentials have no explicit long-range electrostatics. PET-MAD's energies favour large dipoles more than r²SCAN's do, so it probably exaggerates differences between layers. The slab's free faces can set its gap. The melt's height is fixed by an assumed volume for each oxide, which the added thickness mostly repeats.", "note": "This is one small glass. Its step scatters from glass to glass by 0.6 to 1.2 V, depending on the layer, so only the mean of many is a prediction. A state's shares are as the DFT code divides it among the atoms, and another division would give other shares.", "zero_of_the_shifts": "The blank only adds HfO₂ to HfO₂, which should shift nothing, yet its vacuum step lies 0.26 ± 0.05 V from that of the stack with no layer, for an unknown cause. So the zero of these shifts is unsure by about that much, and those from the blank were mostly more negative than the measured ones.", "threshold_shift_of_all_cells_V": {"mean": -0.371, "standard_error": 0.071, "cells": 128, "mean_from_the_stack_with_no_layer": -0.106}, "r2SCAN": {"vacuum_step_hafnia_less_silica_eV": -1.087, "slab_gap_eV": 4.109, "highest_filled_state_shares": {"O": 0.92, "Si": 0.0, "Hf": 0.01, "Y": 0.07, "Sc": 0.0}, "lowest_empty_state_shares": {"O": 0.39, "Si": 0.0, "Hf": 0.58, "Y": 0.01, "Sc": 0.02}, "threshold_shift_V": -0.505, "largest_force_left_eV_per_angstrom": 0.092, "dopants": {"Sc": {"effective_coordination_number": 4.34, "oxygen_bond_angstrom": 2.014, "share_of_its_oxygens_on_Si": 0.44, "share_of_its_oxygens_on_Hf": 0.56}, "Y": {"effective_coordination_number": 4.92, "oxygen_bond_angstrom": 2.239, "share_of_its_oxygens_on_Si": 0.54, "share_of_its_oxygens_on_Hf": 0.62}}, "Si_O_Si_bridges": 39, "oxygens_on_one_Si": 18, "O_O_bonds": 0}, "structure_from_the_learned_potentials": {"cell_angstrom": [10.5, 10.5, 29.0], "elements": "O O O Si O O Si O O Si Si Si O O Si Si O Si O Si O Si Si Si O O Si O Si O O O Si Si O O Si O O Si O O Si O O O O O O O O O O Si O Si Si O O Si O O O O O O O O Si O O O O O O O Hf Hf Hf Hf Hf Hf O Hf O Hf O O O O Hf O Hf O O O Hf O O Hf O O O O O O Hf Hf O O O O Hf Hf O O O O O O O O O O Hf O O O O O Hf Hf Hf Hf O Hf O Hf O O O O O Hf O O Y Y O Y O Y Sc Y O Sc O O O O Y O O O", "tags": "10010000100000111011110111110010001010000100001011110011000110000111010121122221211111121222112222112211111121212121211121222121221122221212122111111111111111111111", "positions_angstrom": [[1.49, 8.724, 12.144], [1.394, 6.51, 7.371], [8.62, 4.161, 5.114], [2.318, 4.759, 12.663], [8.257, 10.079, 8.653], [5.277, 7.773, 5.586], [3.845, 8.242, 6.153], [9.301, 0.424, 6.552], [5.275, 8.144, 10.201], [4.896, 7.31, 8.864], [1.675, 0.043, 8.739], [8.517, 4.153, 8.242], [9.757, 8.275, 7.285], [2.667, 0.768, 7.702], [8.585, 9.972, 10.241], [7.038, 2.029, 11.004], [5.122, 3.242, 14.024], [6.628, 7.547, 6.439], [4.419, 5.784, 9.375], [1.07, 10.125, 11.449], [6.531, 2.346, 9.495], [6.522, 7.778, 11.247], [4.367, 3.67, 6.156], [5.061, 4.725, 13.339], [10.146, 9.732, 10.69], [8.98, 5.629, 12.218], [7.91, 5.015, 11.197], [2.607, 4.931, 11.04], [2.022, 5.938, 5.988], [6.277, 7.185, 8.006], [7.874, 8.618, 10.784], [3.202, 4.806, 6.022], [3.911, 0.792, 6.692], [8.727, 9.536, 7.203], [0.689, 5.752, 15.666], [3.847, 7.892, 7.757], [1.561, 6.978, 16.247], [3.892, 2.138, 5.734], [4.679, 3.568, 7.746], [0.535, 7.675, 8.092], [0.061, 2.708, 6.282], [7.625, 3.433, 11.722], [7.195, 4.681, 5.784], [7.486, 8.92, 6.372], [1.434, 8.998, 8.335], [0.747, 5.16, 5.272], [0.64, 7.675, 17.372], [3.81, 9.864, 5.911], [0.062, 7.078, 9.483], [8.175, 0.886, 10.903], [6.271, 8.087, 12.765], [0.925, 0.597, 12.713], [7.202, 4.192, 7.322], [10.064, 4.243, 5.933], [6.798, 6.176, 10.981], [4.046, 4.548, 10.38], [5.148, 2.332, 8.674], [7.341, 6.294, 5.723], [0.371, 0.977, 8.538], [4.851, 0.057, 15.382], [2.104, 0.154, 10.303], [2.702, 7.331, 5.399], [9.688, 4.899, 7.385], [8.979, 2.593, 8.358], [5.714, 4.137, 5.306], [2.274, 3.157, 12.962], [4.089, 2.922, 9.903], [8.451, 4.778, 9.697], [9.943, 1.676, 7.407], [5.009, 4.366, 11.708], [5.21, 1.019, 7.688], [9.306, 3.805, 14.418], [9.867, 0.848, 23.886], [2.5, 2.558, 18.502], [0.995, 10.384, 18.248], [1.118, 3.241, 21.87], [2.87, 4.658, 22.352], [1.118, 1.996, 23.458], [8.124, 7.24, 23.461], [4.097, 8.04, 16.675], [6.37, 4.66, 22.351], [8.25, 3.361, 19.625], [6.079, 0.833, 16.145], [6.359, 0.296, 18.165], [9.81, 7.776, 13.679], [9.712, 5.759, 14.272], [5.328, 9.058, 17.952], [8.129, 8.49, 21.879], [5.074, 6.683, 19.504], [1.119, 5.769, 22.071], [9.87, 9.905, 22.364], [1.121, 8.49, 21.878], [1.056, 3.596, 19.753], [10.062, 7.45, 19.592], [9.874, 8.537, 23.841], [2.869, 8.539, 23.834], [8.119, 1.994, 23.456], [2.867, 3.291, 23.826], [5.586, 6.663, 16.559], [8.283, 8.451, 19.756], [9.868, 3.29, 23.832], [4.618, 0.52, 22.068], [9.839, 9.884, 20.216], [4.982, 1.377, 19.104], [7.928, 4.434, 18.006], [3.626, 10.409, 16.511], [4.536, 8.543, 19.769], [6.162, 5.659, 18.233], [4.621, 5.773, 22.063], [1.056, 4.814, 18.158], [6.367, 3.29, 23.822], [2.904, 4.336, 20.287], [2.867, 9.907, 22.36], [2.092, 1.04, 17.013], [2.874, 6.096, 23.88], [2.969, 6.205, 16.641], [8.121, 0.517, 22.072], [7.747, 1.59, 18.882], [2.056, 2.828, 15.921], [4.16, 0.665, 14.086], [2.869, 0.85, 23.882], [9.814, 4.593, 20.235], [1.117, 0.518, 22.073], [4.616, 3.246, 21.868], [6.369, 9.908, 22.36], [4.586, 4.198, 17.914], [6.371, 6.096, 23.879], [6.398, 9.557, 20.191], [8.125, 3.241, 21.87], [8.122, 5.77, 22.068], [2.664, 4.243, 17.136], [4.491, 3.164, 19.688], [4.618, 1.996, 23.452], [4.622, 7.243, 23.458], [9.87, 6.095, 23.884], [9.871, 4.656, 22.356], [8.17, 9.662, 18.103], [1.121, 7.242, 23.462], [6.304, 4.158, 20.067], [6.372, 8.538, 23.832], [2.835, 9.595, 20.32], [4.62, 8.495, 21.876], [6.367, 0.85, 23.88], [1.201, 8.683, 19.339], [5.943, 1.533, 12.048], [5.23, 8.976, 15.208], [7.505, 2.575, 14.13], [6.791, 7.373, 14.726], [8.963, 1.195, 14.114], [0.69, 9.336, 14.221], [3.577, 5.396, 13.551], [0.384, 2.214, 14.182], [4.135, 2.05, 12.767], [0.014, 7.17, 11.539], [2.238, 8.177, 15.373], [9.569, 0.52, 18.627], [0.794, 0.55, 15.627], [2.964, 8.104, 18.409], [8.532, 6.406, 15.744], [10.147, 2.346, 19.105], [9.576, 6.068, 17.8], [7.668, 6.928, 18.678], [6.373, 5.448, 13.851], [0.977, 5.59, 12.941]]}, "structure_after_r2SCAN": {"cell_angstrom": [10.5, 10.5, 29.0], "elements": "O O O Si O O Si O O Si Si Si O O Si Si O Si O Si O Si Si Si O O Si O Si O O O Si Si O O Si O O Si O O Si O O O O O O O O O O Si O Si Si O O Si O O O O O O O O Si O O O O O O O Hf Hf Hf Hf Hf Hf O Hf O Hf O O O O Hf O Hf O O O Hf O O Hf O O O O O O Hf Hf O O O O Hf Hf O O O O O O O O O O Hf O O O O O Hf Hf Hf Hf O Hf O Hf O O O O O Hf O O Y Y O Y O Y Sc Y O Sc O O O O Y O O O", "tags": "10010000100000111011110111110010001010000100001011110011000110000111010121122221211111121222112222112211111121212121211121222121221122221212122111111111111111111111", "positions_angstrom": [[1.37, 8.737, 12.168], [1.394, 6.51, 7.371], [8.62, 4.161, 5.114], [2.144, 4.754, 12.583], [8.257, 10.079, 8.653], [5.277, 7.773, 5.586], [3.845, 8.242, 6.153], [9.301, 0.424, 6.552], [5.237, 8.184, 10.184], [4.896, 7.31, 8.864], [1.675, 0.043, 8.739], [8.517, 4.153, 8.242], [9.757, 8.275, 7.285], [2.667, 0.768, 7.702], [8.532, 9.963, 10.244], [6.978, 2.023, 11.02], [4.902, 3.249, 13.998], [6.628, 7.547, 6.439], [4.382, 5.793, 9.368], [1.003, 10.129, 11.436], [6.516, 2.347, 9.499], [6.458, 7.795, 11.248], [4.367, 3.67, 6.156], [4.859, 4.735, 13.328], [10.094, 9.733, 10.657], [8.823, 5.67, 12.192], [7.792, 5.03, 11.161], [2.502, 4.924, 10.968], [2.022, 5.938, 5.988], [6.277, 7.185, 8.006], [7.834, 8.598, 10.784], [3.202, 4.806, 6.022], [3.911, 0.792, 6.692], [8.727, 9.536, 7.203], [0.422, 5.695, 15.608], [3.847, 7.892, 7.757], [1.142, 6.993, 16.251], [3.892, 2.138, 5.734], [4.679, 3.568, 7.746], [0.535, 7.675, 8.092], [0.061, 2.708, 6.282], [7.532, 3.457, 11.688], [7.195, 4.681, 5.784], [7.486, 8.92, 6.372], [1.434, 8.998, 8.335], [0.747, 5.16, 5.272], [0.136, 7.674, 17.304], [3.81, 9.864, 5.911], [0.064, 7.07, 9.479], [8.092, 0.862, 10.913], [6.184, 8.139, 12.756], [0.776, 0.635, 12.657], [7.202, 4.192, 7.322], [10.064, 4.243, 5.933], [6.674, 6.187, 10.959], [3.962, 4.552, 10.351], [5.148, 2.332, 8.674], [7.341, 6.294, 5.723], [0.371, 0.977, 8.538], [4.447, 0.074, 15.31], [2.076, 0.141, 10.314], [2.702, 7.331, 5.399], [9.688, 4.899, 7.385], [8.979, 2.593, 8.358], [5.714, 4.137, 5.306], [2.129, 3.153, 12.874], [4.052, 2.913, 9.884], [8.386, 4.804, 9.68], [9.943, 1.676, 7.407], [4.883, 4.367, 11.704], [5.21, 1.019, 7.688], [9.034, 3.823, 14.391], [9.28, 0.873, 23.864], [1.925, 2.602, 18.48], [0.441, 10.448, 18.179], [0.531, 3.266, 21.848], [2.283, 4.684, 22.329], [0.53, 2.021, 23.435], [7.536, 7.266, 23.439], [3.671, 8.054, 16.642], [5.783, 4.685, 22.328], [7.68, 3.394, 19.615], [5.659, 0.834, 16.111], [5.819, 0.348, 18.139], [9.649, 7.771, 13.656], [9.428, 5.783, 14.246], [4.81, 9.108, 17.929], [7.542, 8.515, 21.856], [4.479, 6.74, 19.435], [0.532, 5.794, 22.048], [9.283, 9.93, 22.342], [0.534, 8.516, 21.855], [0.477, 3.638, 19.732], [9.514, 7.531, 19.525], [9.286, 8.562, 23.818], [2.282, 8.564, 23.812], [7.532, 2.019, 23.434], [2.28, 3.316, 23.804], [5.159, 6.67, 16.531], [7.72, 8.499, 19.731], [9.281, 3.315, 23.809], [4.031, 0.546, 22.045], [9.266, 9.936, 20.192], [4.385, 1.403, 19.037], [7.374, 4.459, 17.987], [3.182, 10.494, 16.391], [3.971, 8.599, 19.737], [5.608, 5.666, 18.234], [4.034, 5.798, 22.04], [0.479, 4.838, 18.131], [5.78, 3.315, 23.799], [2.329, 4.371, 20.26], [2.28, 9.932, 22.338], [1.647, 1.072, 16.98], [2.287, 6.121, 23.857], [2.535, 6.25, 16.747], [7.534, 0.542, 22.049], [7.192, 1.628, 18.862], [1.661, 2.847, 15.871], [3.872, 0.658, 13.95], [2.282, 0.876, 23.86], [9.234, 4.647, 20.207], [0.53, 0.544, 22.05], [4.029, 3.272, 21.845], [5.781, 9.933, 22.337], [4.031, 4.22, 17.902], [5.784, 6.122, 23.856], [5.829, 9.604, 20.17], [7.538, 3.266, 21.847], [7.534, 5.795, 22.045], [2.111, 4.286, 17.119], [3.912, 3.186, 19.666], [4.03, 2.022, 23.429], [4.035, 7.268, 23.435], [9.282, 6.12, 23.861], [9.283, 4.681, 22.333], [7.618, 9.695, 18.079], [0.534, 7.267, 23.44], [5.725, 4.194, 20.05], [5.785, 8.564, 23.809], [2.248, 9.631, 20.295], [4.033, 8.52, 21.853], [5.779, 0.875, 23.858], [0.66, 8.754, 19.255], [5.871, 1.582, 12.075], [4.805, 8.981, 15.172], [7.253, 2.574, 14.083], [6.438, 7.406, 14.757], [8.715, 1.205, 13.962], [0.412, 9.399, 14.173], [3.379, 5.416, 13.486], [0.129, 2.262, 14.072], [3.968, 2.072, 12.669], [-0.104, 7.186, 11.532], [1.848, 8.177, 15.379], [9.016, 0.566, 18.602], [0.412, 0.605, 15.555], [2.438, 8.247, 18.326], [8.226, 6.463, 15.693], [9.564, 2.38, 19.135], [9.046, 6.104, 17.83], [7.12, 6.94, 18.694], [6.155, 5.481, 13.844], [0.784, 5.542, 12.866]]}, "run_times": ["melt and quench of 2 cells with the learned potential PET-MAD, 64 runs (164 atoms): 2,374 to 6,176 s each on 4 vCPUs (AMD EPYC, Intel Xeon).", "r²SCAN relaxation, 128 runs (164 atoms): 116 to 1,543 s each on 16 vCPUs (AMD EPYC, Intel Xeon).", "HSE06 single point, 4 runs (164 atoms): 417 to 856 s each on 16 vCPUs (AMD EPYC, Intel Xeon)."]}